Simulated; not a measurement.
{"formula": "TiTaNiPd", "space_group": "P4mm", "property": "orbital make-up of the electronic states", "method": {"name": "r²SCAN, with Löwdin's projections of the states", "program": "our DFT code", "known_error": "In our tests on 61 crystals, our DFT code and VASP agreed within 0.05 eV on a centre and 1 point on a share nine times in ten, but another choice of orbitals often changes a share by 10 to 60% of itself, and typically moves a centre by 0.1 eV, or by 0.3 for an early metal's d and 0.7 for a metal's p."}, "notes": ["Our DFT code projects the states on free atoms' orbitals, made orthogonal by Löwdin's method, and our own script averages over energy, so counts and shares are approximate.", "A shell's centre is the mean energy of the middle 80% of its filled states, over all its element's atoms, and its marks are the means around their 10% and 90% points. Its count includes its share of the bonds, so a formally empty shell has one too.", "Energies are from the Fermi level, and states are counted down to −12 eV, or −17 for Ti 3d and Ta 5d. A shell may have gaps between its marks, so its centre is a mean and needn't be a level. Weight in a distant band can pull a mark far out, and the centre too.", "Densities of states are of both spins, and are converged to about 5%, except beside narrow peaks and in dips. Those at the Fermi level are averaged over about 0.1 eV, so beside a steep edge they take in its tail.", "The rest of the states lies in shells that aren't named, such as most elements' outer s, or in no orbital, as between the atoms. Most metals' empty p shells aren't projected on, so their neighbours' counts and shares take in part of that weight.", "These states are calculated without spin–orbit coupling, which would split Ta 5d."], "structure": {"cell": {"a": 3.146, "c": 6.008}, "sites": [["Ti", "1a", 0, 0, 0], ["Ta", "1b", 0.5, 0.5, 0.2982], ["Ni", "1a", 0, 0, 0.5072], ["Pd", "1b", 0.5, 0.5, 0.7636]], "relaxed_in": "r²SCAN", "starting_structure": "a calculated one from the Alexandria database"}, "values": {"filled_shells": {"Ti 3d": {"electrons_per_atom": 2.8, "centre_eV": -1.8, "lower_mark_eV": -4.3, "upper_mark_eV": -0.4}, "Ta 5d": {"electrons_per_atom": 4.1, "centre_eV": -2.36, "lower_mark_eV": -4.5, "upper_mark_eV": -0.7}, "Ni 3d": {"electrons_per_atom": 8.8, "centre_eV": -2.03, "lower_mark_eV": -3.8, "upper_mark_eV": -0.8}, "Pd 4d": {"electrons_per_atom": 9.2, "centre_eV": -3.63, "lower_mark_eV": -4.9, "upper_mark_eV": -1.6}}, "states_at_the_fermi_level_per_eV_per_atom": 0.49, "mean_states_per_eV_per_atom_in_ranges_from_the_fermi_level": {"−1.5 to 0 eV": 1.21, "−0.3 to 0 eV": 0.56, "0 to 0.3 eV": 0.47, "0 to 1.5 eV": 0.71}, "shares_at_the_fermi_level_percent": {"Ti 3d": 34, "Ta 5d": 20, "Ni 3d": 15, "Pd 4d": 7, "the rest": 24}, "states_at_the_fermi_level_per_eV_per_atom_of_its_element": {"Ti 3d": 0.67, "Ta 5d": 0.4, "Ni 3d": 0.29, "Pd 4d": 0.13}}, "ground_state": {"method": "r²SCAN", "program": "our DFT code", "energy_above_hull_meV_per_atom": 49, "magnetic_order": "none"}, "notes_on_the_results": {"notes": ["Within 1.5 eV of the Fermi level the density of states, per eV and atom and averaged over about 0.1 eV, is highest (2.07) at the lower end of that range. Within 1.5 eV of the Fermi level it is lowest (0.47) at +0.20 eV."]}, "run_times": {"this_property": ["Our DFT code, r²SCAN single point with density of states (4 atoms, 726 k-points, 4,851-point k-mesh for the density of states): 34 s on 4 vCPUs (AMD EPYC)."]}}